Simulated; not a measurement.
{"material": "amorphous SiO₂/largely crystalline HfO₂ with an oxide layer of Cs, at 3.6×10¹⁴ cations/cm²", "family": "thinner and thicker dipole layers between amorphous silica and largely crystalline hafnia", "design": {"dopant": "Cs", "codopant": null, "share": 50, "cations": 4}, "added_cations_1e14_per_cm2": {"Cs": 3.63}, "method": "Learned potentials made this structure. NEP89 quenched the two films, and PET-MAD relaxed them, and then, with every mass set to 25 u, melted the middle of the stack at 5000 K, held it at 3200 K for 4.5 ps, cooled it to 1400 K in 9 ps and then to 100 K, and relaxed it. r²SCAN at 500 eV (PAW, Γ point, dipole correction) then relaxed it for up to 12 steps, towards 0.12 eV/Å. Atoms tagged 0 stayed where the potentials put them, and those tagged 2 moved as one body. The undoped stacks' and crystalline oxides' values were calculated beforehand in the DFT code, with the same PAW files. A threshold shift is the vacuum step of a blank, which is the same stack with a layer of HfO₂, less this stack's. The blank's layer has as many cations as this one. What HSE06 adds to the blank is taken from a blank with eight. No cell was tested for whether bonds still join the silica to the hafnia.", "check_against_measurements": "At this dose the method failed its check. With La, Al and Y, mean shifts from the blank were 0.165 V off, where predicting no shift gives 0.166, though the three came out in the measured order. From the stack with no layer, which wasn't the check's zero, they were 0.05 V off. The measured values were interpolated or scaled from other doses, and the other elements and quantities are unchecked at this one. No measured shift was compared for Cs.", "limits": "There is no silicon channel, gate metal or fixed charge, and the layer was put at the interface by hand. The potentials have no explicit long-range electrostatics. PET-MAD's energies favour large dipoles more than r²SCAN's do, so it probably exaggerates differences between layers. The slab's free faces can set its gap. The melt's height is fixed by an assumed volume for each oxide, which the added thickness mostly repeats.", "note": "This is one small glass. Its step scatters from glass to glass by 0.6 to 1.2 V, depending on the layer, so only the mean of many is a prediction. A state's shares are as the DFT code divides it among the atoms, and another division would give other shares.", "zero_of_the_shifts": "The blank only adds HfO₂ to HfO₂, which should shift nothing, yet its vacuum step lies 0.21 ± 0.05 V from that of the stack with no layer, for an unknown cause. So the zero of these shifts is unsure by about that much, and those from the blank were mostly more negative than the measured ones.", "threshold_shift_of_all_cells_V": {"mean": -1.535, "standard_error": 0.116, "cells": 126, "mean_from_the_stack_with_no_layer": -1.317}, "r2SCAN": {"vacuum_step_hafnia_less_silica_eV": -0.691, "slab_gap_eV": 3.391, "highest_filled_state_shares": {"O": 0.93, "Si": 0.06, "Hf": 0.0, "Cs": 0.02}, "lowest_empty_state_shares": {"O": 0.55, "Si": 0.44, "Hf": 0.0, "Cs": 0.01}, "threshold_shift_V": -0.481, "largest_force_left_eV_per_angstrom": 0.106, "dopants": {"Cs": {"effective_coordination_number": 6.52, "oxygen_bond_angstrom": 3.174, "share_of_its_oxygens_on_Si": 0.68, "share_of_its_oxygens_on_Hf": 0.43}}, "Si_O_Si_bridges": 45, "oxygens_on_one_Si": 6, "O_O_bonds": 0}, "structure_from_the_learned_potentials": {"cell_angstrom": [10.5, 10.5, 29.0], "elements": "O Si O Si O O O Si O O Si Si O O Si Si O Si O Si O O O O O O Si O O Si Si O Si O O O O O O O O O Si O Si Si Si Si O O O O O O O O Si Si O O O O Si Si O O Si O O O O Si O O Hf O Hf O O O O O O O Hf Hf O Hf O O O O O O O O O O O Hf O Hf O O O Hf Hf O Hf O Hf O O O O Hf O O O O O Hf Hf Hf O Hf O Hf O O O O O Hf Hf O Hf Hf Hf O Hf O Hf O O Cs O Cs Cs Cs", "tags": "100110101110011100010110001110011100100000011001011110001000101100111110121121111111111222122111222222212111222122212121222111112221211222211122111111", "positions_angstrom": [[5.809, 1.018, 12.025], [8.084, 5.656, 6.783], [2.458, 1.23, 7.98], [9.713, 0.733, 12.608], [4.223, 6.208, 10.107], [4.621, 7.228, 5.688], [2.455, 3.034, 10.055], [8.967, 0.831, 7.368], [4.229, 7.361, 12.414], [6.045, 8.544, 10.866], [2.952, 3.4, 11.624], [7.81, 8.662, 6.985], [7.625, 8.585, 8.618], [8.416, 6.645, 10.816], [3.286, 6.425, 11.411], [6.887, 9.358, 9.774], [8.011, 5.58, 8.412], [2.859, 3.557, 5.95], [8.404, 7.239, 6.456], [8.448, 6.572, 12.472], [5.014, 1.647, 7.426], [9.405, 7.552, 13.189], [9.641, 2.36, 12.352], [6.356, 9.006, 6.353], [0.539, 3.223, 8.148], [4.599, 8.04, 8.152], [5.907, 2.512, 11.355], [9.297, 4.243, 10.375], [6.81, 6.813, 12.816], [5.016, 5.669, 6.102], [3.93, 6.607, 8.578], [8.184, 0.241, 12.89], [1.248, 7.373, 9.425], [2.734, 5.022, 11.97], [9.648, 1.973, 6.419], [4.716, 5.544, 7.68], [0.021, 0.086, 11.302], [10.43, 6.488, 9.136], [6.643, 5.344, 6.018], [5.637, 10.237, 8.942], [2.336, 6.854, 8.336], [2.965, 3.714, 7.562], [6.07, 1.26, 8.573], [7.251, 3.226, 11.831], [5.783, 7.952, 12.354], [10.417, 3.417, 6.629], [4.815, 8.59, 6.622], [10.049, 10.301, 15.436], [9.85, 0.458, 8.662], [8.355, 9.874, 10.387], [8.949, 9.186, 15.882], [2.336, 2.383, 12.624], [1.967, 7.261, 10.908], [3.967, 4.629, 5.356], [7.546, 1.38, 7.926], [0.984, 8.976, 9.227], [6.612, 0.276, 13.242], [3.644, 0.997, 6.837], [3.87, 9.921, 6.407], [9.304, 4.615, 6.398], [4.605, 3.368, 11.653], [1.226, 3.705, 5.647], [9.055, 5.718, 9.665], [8.807, 3.681, 11.846], [8.76, 9.914, 6.58], [3.258, 1.998, 5.591], [10.001, 9.959, 9.894], [5.9, 9.283, 13.329], [5.979, 2.289, 9.77], [8.84, 4.97, 12.839], [0.04, 0.141, 13.883], [2.073, 2.758, 8.514], [2.949, 4.657, 19.406], [3.25, 9.108, 21.823], [8.975, 3.818, 18.248], [0.199, 4.998, 18.383], [1.498, 7.994, 22.108], [1.278, 10.309, 19.408], [1.359, 2.524, 20.066], [7.123, 0.278, 17.444], [9.299, 1.192, 15.819], [8.264, 3.637, 16.467], [5.186, 2.667, 20.011], [5.27, 5.541, 18.58], [3.379, 0.503, 19.533], [3.342, 6.58, 19.4], [5.274, 0.0, 19.717], [10.249, 0.08, 23.211], [8.498, 4.178, 23.637], [4.996, 4.178, 23.644], [3.228, 2.007, 18.311], [8.5, 1.372, 23.586], [1.501, 9.432, 23.635], [6.944, 7.795, 17.804], [4.95, 7.678, 20.02], [1.494, 7.547, 19.926], [10.248, 9.108, 21.822], [8.497, 9.43, 23.637], [4.998, 6.621, 23.587], [3.25, 5.328, 23.213], [10.246, 1.331, 21.626], [3.25, 0.077, 23.214], [1.495, 6.622, 23.58], [8.501, 2.574, 19.832], [1.494, 1.374, 23.584], [10.314, 1.158, 19.583], [10.086, 6.665, 19.5], [10.471, 2.39, 17.952], [6.749, 0.078, 23.213], [3.251, 3.858, 21.822], [8.497, 2.742, 22.111], [8.462, 7.843, 19.997], [6.744, 3.859, 21.824], [3.25, 1.331, 21.631], [4.999, 9.429, 23.64], [1.724, 3.521, 18.282], [6.743, 6.582, 21.631], [6.284, 2.592, 17.73], [6.746, 9.11, 21.821], [3.14, 3.976, 16.91], [10.248, 6.58, 21.627], [8.497, 7.993, 22.111], [6.747, 5.327, 23.215], [1.594, 8.881, 17.899], [2.613, 7.165, 17.639], [8.348, 9.122, 17.814], [0.906, 9.904, 16.271], [7.462, 1.777, 16.148], [1.501, 4.18, 23.637], [3.25, 6.581, 21.63], [5.002, 1.372, 23.589], [8.665, 0.006, 19.345], [8.5, 6.619, 23.581], [4.635, 3.647, 18.292], [6.684, 6.735, 19.445], [10.25, 3.856, 21.822], [4.998, 7.991, 22.112], [1.5, 2.742, 22.11], [10.249, 5.328, 23.21], [10.136, 7.993, 18.012], [6.71, 1.231, 19.38], [6.374, 1.12, 14.597], [4.998, 2.741, 22.114], [6.747, 1.333, 21.629], [3.348, 9.739, 18.003], [3.021, 1.406, 15.163], [8.3, 5.44, 19.211], [4.876, 7.716, 15.87], [3.055, 10.351, 11.077], [0.115, 6.184, 15.248]]}, "structure_after_r2SCAN": {"cell_angstrom": [10.5, 10.5, 29.0], "elements": "O Si O Si O O O Si O O Si Si O O Si Si O Si O Si O O O O O O Si O O Si Si O Si O O O O O O O O O Si O Si Si Si Si O O O O O O O O Si Si O O O O Si Si O O Si O O O O Si O O Hf O Hf O O O O O O O Hf Hf O Hf O O O O O O O O O O O Hf O Hf O O O Hf Hf O Hf O Hf O O O O Hf O O O O O Hf Hf Hf O Hf O Hf O O O O O Hf Hf O Hf Hf Hf O Hf O Hf O O Cs O Cs Cs Cs", "tags": "100110101110011100010110001110011100100000011001011110001000101100111110121121111111111222122111222222212111222122212121222111112221211222211122111111", "positions_angstrom": [[5.829, 1.051, 11.991], [8.084, 5.656, 6.783], [2.458, 1.23, 7.98], [9.713, 0.804, 12.589], [4.23, 6.216, 10.106], [4.621, 7.228, 5.688], [2.454, 3.049, 10.051], [8.967, 0.831, 7.368], [4.241, 7.39, 12.413], [6.044, 8.564, 10.866], [2.95, 3.42, 11.621], [7.81, 8.662, 6.985], [7.625, 8.585, 8.618], [8.395, 6.675, 10.799], [3.302, 6.445, 11.41], [6.893, 9.364, 9.774], [8.011, 5.58, 8.412], [2.859, 3.557, 5.95], [8.404, 7.239, 6.456], [8.451, 6.623, 12.455], [5.014, 1.647, 7.426], [9.424, 7.616, 13.129], [9.63, 2.423, 12.322], [6.356, 9.006, 6.353], [0.539, 3.223, 8.148], [4.599, 8.04, 8.152], [5.91, 2.546, 11.331], [9.294, 4.277, 10.366], [6.823, 6.872, 12.826], [5.016, 5.669, 6.102], [3.93, 6.607, 8.578], [8.19, 0.287, 12.857], [1.248, 7.378, 9.424], [2.752, 5.044, 11.974], [9.648, 1.973, 6.419], [4.716, 5.544, 7.68], [0.016, 0.138, 11.287], [10.43, 6.488, 9.136], [6.643, 5.344, 6.018], [5.637, 10.237, 8.942], [2.336, 6.854, 8.336], [2.965, 3.714, 7.562], [6.07, 1.26, 8.573], [7.233, 3.295, 11.81], [5.794, 8.01, 12.364], [10.417, 3.417, 6.629], [4.815, 8.59, 6.622], [10.028, 10.623, 15.43], [9.85, 0.458, 8.662], [8.362, 9.865, 10.384], [8.914, 9.54, 15.891], [2.326, 2.412, 12.622], [1.973, 7.264, 10.906], [3.967, 4.629, 5.356], [7.546, 1.38, 7.926], [0.984, 8.976, 9.227], [6.628, 0.348, 13.237], [3.644, 0.997, 6.837], [3.87, 9.921, 6.407], [9.304, 4.615, 6.398], [4.597, 3.384, 11.628], [1.226, 3.705, 5.647], [9.047, 5.743, 9.664], [8.794, 3.736, 11.834], [8.76, 9.914, 6.58], [3.258, 1.998, 5.591], [10.001, 9.97, 9.901], [5.909, 9.348, 13.33], [5.98, 2.316, 9.746], [8.829, 5.026, 12.822], [0.057, 0.269, 13.866], [2.073, 2.758, 8.514], [2.928, 5.031, 19.332], [3.232, 9.514, 21.76], [8.964, 4.194, 18.185], [0.175, 5.385, 18.314], [1.48, 8.4, 22.046], [1.272, 10.69, 19.406], [1.332, 2.928, 20.003], [7.194, 0.68, 17.426], [9.288, 1.553, 15.661], [8.223, 3.953, 16.432], [5.181, 3.082, 19.945], [5.247, 5.924, 18.519], [3.352, 0.898, 19.485], [3.338, 6.946, 19.357], [5.254, 0.408, 19.663], [10.231, 0.487, 23.149], [8.479, 4.584, 23.575], [4.978, 4.584, 23.582], [3.205, 2.403, 18.27], [8.482, 1.778, 23.524], [1.482, 9.838, 23.573], [6.884, 8.203, 17.764], [4.934, 8.067, 19.962], [1.48, 7.935, 19.861], [10.23, 9.514, 21.76], [8.479, 9.836, 23.575], [4.98, 7.027, 23.525], [3.232, 5.734, 23.151], [10.227, 1.737, 21.564], [3.232, 0.483, 23.152], [1.477, 7.028, 23.518], [8.478, 2.969, 19.764], [1.476, 1.78, 23.521], [10.302, 1.541, 19.532], [10.066, 7.033, 19.438], [10.453, 2.759, 17.884], [6.73, 0.485, 23.151], [3.233, 4.264, 21.76], [8.478, 3.149, 22.049], [8.44, 8.234, 19.918], [6.726, 4.265, 21.761], [3.232, 1.737, 21.569], [4.981, 9.835, 23.578], [1.7, 3.91, 18.21], [6.725, 6.988, 21.569], [6.179, 2.917, 17.603], [6.728, 9.516, 21.759], [3.112, 4.355, 16.824], [10.23, 6.986, 21.565], [8.479, 8.4, 22.049], [6.729, 5.733, 23.153], [1.597, 9.246, 17.907], [2.63, 7.546, 17.595], [8.34, 9.469, 17.832], [0.866, 10.303, 16.316], [7.443, 2.088, 16.068], [1.483, 4.586, 23.575], [3.231, 6.988, 21.567], [4.984, 1.778, 23.527], [8.67, 0.382, 19.336], [8.481, 7.025, 23.519], [4.609, 4.018, 18.22], [6.658, 7.117, 19.392], [10.231, 4.262, 21.76], [4.98, 8.397, 22.05], [1.482, 3.148, 22.047], [10.231, 5.734, 23.148], [10.133, 8.353, 17.963], [6.679, 1.634, 19.321], [6.392, 1.252, 14.551], [4.979, 3.147, 22.052], [6.729, 1.739, 21.567], [3.327, 10.15, 17.95], [3.121, 1.605, 15.233], [8.278, 5.826, 19.137], [4.923, 7.478, 15.786], [3.022, 10.382, 11.179], [0.378, 6.361, 15.081]]}, "run_times": ["melt and quench of 2 cells with the learned potential PET-MAD, 64 runs (150 atoms): 2,106 to 4,467 s each on 4 vCPUs (AMD EPYC, Intel Xeon).", "r²SCAN relaxation, 127 runs (150 atoms): 109 to 1,030 s each on 16 vCPUs (AMD EPYC, Intel Xeon).", "HSE06 single point, 4 runs (150 atoms): 405 to 669 s each on 16 vCPUs (AMD EPYC, Intel Xeon)."]}